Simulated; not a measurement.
{"formula": "RbK2PtO4", "space_group": "I-4m2", "property": "effective masses", "method": {"name": "r²SCAN without spin–orbit coupling or phonons, as the bare bands' conductivity masses, averaged over each edge's carriers at 300 K", "program": "The DFT code and BoltzTraP2 26.3.1"}, "notes": ["A carrier's mass is the harmonic mean over directions.", "The distance to the next band is the least at one k-point, among the states within 0.1 eV of the edge.", "Spin–orbit coupling on its heavy atoms can change the masses markedly.", "The moments are held in their order, which a real crystal may have lost at 300 K. Another order, even of nearly the same energy, can halve or double a heavy mass.", "The remaining notes are on the crystal's structure and ground state.", "With spin–orbit coupling a gap in r²SCAN is usually too narrow, so it needn't be nearer the real one than the gap without.", "The magnetic orders were compared without spin–orbit coupling, which is strong on Pt, and can change which is lowest.", "r²SCAN can choose the wrong magnetic order, or give one to a crystal that really has none."], "caution": "Some of these results are doubtful; see the notes after them.", "values": {"electron_mass_mₑ": 7.7, "electron_masses_by_direction_mₑ": {"in the ab plane": 6.3, "along c": 13}, "electron_density_of_states_mass_mₑ": 8.8, "effective_density_of_conduction_states_at_300_K_per_cm3": 6.6e+20, "distance_to_the_next_conduction_band_of_its_spin_eV": 0.0, "hole_mass_mₑ": 5.5, "hole_masses_by_direction_mₑ": {"in the ab plane": 4.2, "along c": 16}, "hole_density_of_states_mass_mₑ": 5.0, "effective_density_of_valence_states_at_300_K_per_cm3": 2.8e+20, "distance_to_the_next_valence_band_of_its_spin_eV": 0.25}, "structure": {"cell": {"a": 6.392, "c": 7.218}, "sites": [["Rb", "2a", 0, 0, 0], ["K", "2b", 0, 0, 0.5], ["K", "2c", 0, 0.5, 0.25], ["Pt", "2d", 0, 0.5, 0.75], ["O", "8h", 0.2916, 0.7916, 0.25]], "relaxed_in": "r²SCAN", "starting_structure": "a calculated one from the Alexandria database"}, "ground_state": {"method": "r²SCAN", "program": "dft", "energy_above_hull_meV_per_atom": 3, "magnetic_order": "antiferromagnetic"}, "notes_on_the_results": {"notes": ["Two bands of one spin meet at the conduction bottom, to within 5 meV.", "The gap of these bands, 0.90 eV, is well under HSE06's, 2.04, so their edges may be other states than the real ones, or have other shapes.", "The magnetic cell is twice as large as the crystal's primitive cell. That folds the bands, so the next band can be the same one, brought from another wavevector.", "The remaining notes are on the crystal's structure and ground state.", "Without a U, the gap in r²SCAN of a compound with moments on an open d shell can be several times too narrow."], "on_the_method": {"known_error": "We have no test on magnets or on bands as narrow as its electrons' and holes', whose masses depend strongly on the functional, and whose real carriers often hop as small polarons."}}, "run_times": {"this_property": ["r²SCAN single point with band energies, 4 runs (16 atoms, 128 k-points, spin-polarised): from 25 s (bands at 30 k-points) to 2.4 min (bands at 320 k-points) on 16 vCPUs (Intel Xeon), summing to 5.0 min.", "BoltzTraP2, band interpolation and Boltzmann transport (16 atoms, 10 bands, 156 irreducible k-points): 4 s on 4 vCPUs (AMD EPYC).", "Together these used 81 vCPU-minutes."]}}